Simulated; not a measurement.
{"formula": "SrMgAlSn2", "space_group": "I-4m2", "property": "electric field gradients and quadrupole couplings", "method": {"name": "r²SCAN", "program": "dft", "known_error": "In our tests on 74 crystals, 83 quadrupole couplings of various elements lay typically 10% from the measured ones, and within 25% four times in five, though small ones can be far off."}, "notes": ["The gradients are for atoms at rest. Vzz is the tensor's principal value of largest size. A coupling is the size of eQVzz/h, for the isotope's tabulated quadrupole moment Q (Stone, IAEA, INDC(NDS)-0833, 2021).", "Spin–orbit coupling is left out, which can move the gradients at and beside Sn. In our tests it moved some heavy elements' by next to nothing, and Bi's in Bi₂Se₃ by over half."], "caution": "Some of these results are doubtful; see the notes after them.", "values": {"sites": {"Sr": {"Vzz_1e21_V_per_m2": 2.18, "asymmetry": 0.0, "isotope": "87Sr", "quadrupole_coupling_size_MHz": 16.1, "highest_NQR_line_MHz": 2.68}, "Mg": {"Vzz_1e21_V_per_m2": -0.18, "asymmetry": 0.0, "isotope": "25Mg", "quadrupole_coupling_size_MHz": 0.888, "highest_NQR_line_MHz": 0.266}, "Al": {"Vzz_1e21_V_per_m2": 0.75, "asymmetry": 0.0, "Vzz_axis": "along c", "isotope": "27Al", "quadrupole_coupling_size_MHz": 2.64, "highest_NQR_line_MHz": 0.792}, "Sn": {"Vzz_1e21_V_per_m2": -16.3, "asymmetry": 0.76}}}, "structure": {"cell": {"a": 4.535, "c": 13.18}, "sites": [["Sr", "2a", 0, 0, 0], ["Mg", "2c", 0, 0.5, 0.25], ["Al", "2d", 0, 0.5, 0.75], ["Sn", "4e", 0, 0, 0.3824]], "relaxed_in": "r²SCAN", "starting_structure": "a calculated one from the Alexandria database"}, "ground_state": {"method": "r²SCAN", "program": "dft", "energy_above_hull_meV_per_atom": 62, "magnetic_order": "none"}, "notes_on_the_results": {"notes": ["By Löwdin's projections, Al's p orbital along the axis of Vzz holds 0.69 electrons, and the two across it 0.80 each on average. These counts move charge from anions to cations, so they compare only between sites with like neighbours, and to about 0.03 electron. In our tests an imbalance of under 0.2 electron followed the gradient poorly.", "At Sr, Mg and Sn, a coarser mesh of k-points may change the gradient by up to a quarter, or by 0.04 × 10²¹ V/m² where it is small."]}, "run_times": {"this_property": ["r²SCAN single point with electric field gradients, 2 runs (5 atoms): 28 s (1,600 k-points) and 44 s (3,087 k-points) on 4 vCPUs (Intel Xeon).", "r²SCAN single point (5 atoms, 800 k-points): 25 s on 4 vCPUs (Intel Xeon).", "Together these used 6.5 vCPU-minutes."]}}